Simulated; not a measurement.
{"property": "capture of carriers at a defect's level", "host": "crystalline InGaZnO₄, with Ga and Zn ordered in rows", "formula": "InGaZnO4", "space_group": "P2/m", "defect": "Sb on a site of Ga", "symbol": "Sb_Ga", "level": "(+2/+1)", "series": ["Capture at the levels of Sb_Ga in crystalline InGaZnO₄, with Ga and Zn ordered in rows", "Capture at the (+2/+1) level of Sb_Ga in crystalline InGaZnO₄, with Ga and Zn ordered in rows, alone and with a neighbouring defect", "Capture at the (+2/+1) level of defects on a site of Ga in crystalline InGaZnO₄, with Ga and Zn ordered in rows", "Capture at the (+2/+1) level of Sb on a cation's site, in several hosts"], "method": "Every value is calculated by DFT, and not measured, in our plane-wave PAW DFT code. Each is under its method's name: the screened hybrid HSE06; DD-r²SCAN, which is r²SCAN with a share of 1/ε∞ = 0.247 of unscreened exact exchange; the middle-range hybrid HISS; or plain r²SCAN, whose gap is too narrow. The cell has 168 sites, on r²SCAN's lattice, with one mean-value k-point and smooth cutoffs centred on 510 eV (HSE06 and HISS) and 540 eV (DD-r²SCAN and r²SCAN). Each charge's start came from a search of many sites, shapes and spins in r²SCAN and HSE06. HSE06 relaxed those starts. To find two states that a downhill path joins, one charge's structure is then given the other charge and relaxed. Each method relaxed both states at those spins, and followed each along the line through the minima, with closed shells kept unpolarised. Lower electronic states were searched for at both minima's structures, and not at the other points. The points take a looser SCF tolerance than the default, which moved a test's energy by under 0.2 meV. Where the carrier leaves its orbital on the defect, the difference of the two curves is extended as a straight line. Levels have Kumagai and Oba's correction (Phys. Rev. B 89, 195205), and count from that method's own band edges. The ions beyond the cell are added, as a second vibration that a point charge displaces, to the relaxation energies, Huang–Rhys factors, light, barriers and cross-sections. Cross-sections follow Alkauskas, Yan and Van de Walle (Phys. Rev. B 90, 075202), on each method's anharmonic curves. All take HSE06's electron–phonon coupling with the bands within 26 meV of the edge, uncorrected for the cell's charge, and a point charge's Sommerfeld factor at HSE06's harmonic mean mass. That analysis is by our own code. There is no spin–orbit coupling, dispersion term, vibrational entropy or narrowing of the gap by vibrations.", "lab_check": {"result": "This kind missed most of the marks that were set before it was compared with measurements. Only its levels passed. The figures are HSE06's, mostly for Si, Ge and GaN, and no gate oxide or silicon nitride was checked.", "levels": "Passed in HSE06 and DD-r²SCAN, and missed in the other two. 55 of 57 were found, and missed by 0.13 eV on average (10% of the gap), and by up to 0.67. DD-r²SCAN's missed by 0.13, HISS's by 0.18 and r²SCAN's by 0.28. Differences within a host missed by 0.14 eV, which is 90% of their mean size, though those over 0.2 eV had the right sign in 93% of pairs. The only three in oxides (Ga₂O₃ and ZnO) were all about 0.4 eV too shallow (34 to 71% of their depth). HSE06's gaps of GaN and AlN are 8% too narrow, and the other hybrids' 5 to 16% too wide. Oxides' gaps may be further off.", "relaxation_energies": "Missed. 20 were too large by 0.17 eV on average (53% of the measured mean), as an offset and not a factor, and the other hybrids' were larger still. In GaN about 0.07 eV of that comes from how the measured ones are defined. Changes within a host were good to 28%, and those over 0.1 eV had the right sign in 96% of pairs. Ten phonon energies were 37% too low, largely as they leave out the ions beyond the cell.", "light": "Missed. All 16 energies were too low, by 0.45 eV on average (17%; DD-r²SCAN's missed by 12% and HISS's by 11%) and by up to 1.3 in ZnO, though changes over 0.2 eV within a host all had the right sign. Ten widths in GaN were within 11% on average, but their order was unreliable.", "cross_sections": "Missed badly. 30 of 44 got a value. The 16 that release under three times their relaxation energy were off by a median factor of 10, and by up to 10⁵. The other 14 were off by a median factor of about 6,000, and by up to 10¹⁰ or more, nearly all too low, as were all 7 at attractive centres.", "barriers": "Missed. The cross-sections' own had a value for only 11, which missed by 0.02 eV on average, or as much as their size. Of the 16 classical barriers on the curves, 8 were under 0.1 eV, and the rest were 0.12 to 2.3 eV. So a high barrier or a small cross-section here doesn't show that the real capture is slow."}, "known_error": "A random sample, of 69 levels of 25 defects, was repeated in HSE06 in a cell about twice as large, at one k-point. In gaps over 2 eV the levels moved by 0.3% of the gap on average, the relaxation energies by 1.5% of their mean and the barriers by 5% of theirs. In narrower gaps those were 1.3%, 7% and 27%, the last mostly in a few cases. Cross-sections typically moved under twofold, but at worst by over 10⁵ (in Ge). By the later, fuller set of those repeats, about one in nine distances between the minima, and one in seven Huang–Rhys factors, moved by 10% or more. Searching 26 crossings in all coordinates changed their barriers by about 20% of their mean, and lowered 5 by over 0.1 eV. In a small cell, VASP's HSE06 repeated 172 sums of the two relaxation energies to 0.3% of their mean in the wider gaps, and to 0.5% in the narrower. In one more it ended in another electronic state, and was 55% higher. A barrier that rests on an extended curve is rough. Searching 47 defects again, with three times the random moves, found a state that was over 0.1 eV lower at 5 of their 154 stable charges (3%), all in oxides.", "definitions": "Q is the mass-weighted distance along the straight line from the higher charge's minimum (x = 0) to the lower's (x = 1). A charge's relaxation energy is its energy at the other's structure above its own minimum. Its phonon energy is from the cell's curvature along Q about that minimum, and its Huang–Rhys factor counts the phonons in its relaxation. A barrier on the curves is the least classical energy at which the two states meet, with the carrier at its band's edge. Tunnelling or a crossing off the line can make a real activation energy far lower, and a repulsive centre's field adds to it. Marcus's is (released − λ)²/4λ, for the mean relaxation energy λ, where the two are within twofold. A capture is inverted if it releases more than the final charge's relaxation energy. Light's energies are vertical ones, between the level and that band's edge. They're given where they lie in the gap and both charges keep the carrier on the defect, and don't show that it glows. A width is at half height, for a Gaussian. It takes one vibration along the line for all those in the cell, and so is narrower than they would give wherever soft and stiff ones both take part. A cross-section is for direct capture by many phonons alone, into one final structure, and is the coefficient over √(3kT/m), with the density-of-states mass. It leaves out capture through excited or hydrogen-like states, other vibrations, Auger capture and light, so a real one can be far larger. The carrier is taken to be in its band, though many oxides trap holes by themselves. A host's atom between the sites, with an empty site beside it, has sometimes just swung aside by about 1 Å, with its bonds whole. A small v is a vacancy.", "notes_with_values_in_HSE06_unless_they_name_another_method": ["Some of these results are doubtful; see the notes after them."], "band_gap_eV": {"HSE06": 3.02, "DD-r²SCAN": 4.08, "HISS": 4.04, "r²SCAN": 1.79}, "level_above_valence_band_eV": {"HSE06": 2.71, "DD-r²SCAN": 3.33, "HISS": 3.45, "r²SCAN": 1.68}, "distance_between_the_minima_u½Å": {"HSE06": 3.22, "DD-r²SCAN": 3.61, "HISS": 3.61, "r²SCAN": 3.17}, "longest_move_of_an_atom_Å": {"HSE06": 0.2, "DD-r²SCAN": 0.22, "HISS": 0.22, "r²SCAN": 0.2}, "part_of_each_relaxation_energy_from_ions_beyond_the_cell_eV": 0.26, "states": [{"charge": 2, "net_spin_μB": 0, "structure_in_HSE06": "One Sb lies on a 5-fold site of Ga, with 5 O at 1.88 to 2.05 Å.", "relaxation_energy_eV": {"HSE06": 1.32, "DD-r²SCAN": 1.52, "HISS": 1.62, "r²SCAN": 1.15}, "phonon_energy_meV": {"HSE06": 30, "DD-r²SCAN": 29, "HISS": 30, "r²SCAN": 28}, "Huang_Rhys_factor": {"HSE06": 39.0, "DD-r²SCAN": 47.0, "HISS": 48.0, "r²SCAN": 35.0}}, {"charge": 1, "net_spin_μB": 1, "structure_in_HSE06": "One Sb lies on a 5-fold site of Ga, with 5 O at 1.94 to 2.15 Å.", "relaxation_is_a_rough_one_from_an_extended_curve_in": "HSE06, DD-r²SCAN, HISS and r²SCAN", "relaxation_energy_eV": {"HSE06": 0.9, "DD-r²SCAN": 1.15, "HISS": 1.25, "r²SCAN": 0.72}, "phonon_energy_meV": {"HSE06": 25, "DD-r²SCAN": 26, "HISS": 27, "r²SCAN": 21}, "Huang_Rhys_factor": {"HSE06": 30.0, "DD-r²SCAN": 38.0, "HISS": 40.0, "r²SCAN": 25.0}}], "electron_capture": {"reaction": "Sb_Ga(+2) + e⁻ → Sb_Ga(+1)", "centre": "attractive", "energy_released_eV": {"HSE06": 0.31, "DD-r²SCAN": 0.75, "HISS": 0.59, "r²SCAN": 0.12}, "barrier_rests_on_an_extended_curve_in": "HSE06, DD-r²SCAN, HISS and r²SCAN", "barrier_on_the_curves_eV": {"DD-r²SCAN": 0.04}, "Marcus's_barrier_eV": {"HSE06": 0.15, "DD-r²SCAN": 0.06, "HISS": 0.12, "r²SCAN": 0.18}, "absorbed_light_that_frees_the_carrier_eV": {"HSE06": 1.63, "DD-r²SCAN": 2.27, "HISS": 2.21, "r²SCAN": 1.27}, "doubts_on_the_cross_section": "A value over 1.7e-13 cm² passes what s-wave scattering allows at 300 K, so it only shows that the capture is very fast.", "direct_multiphonon_cross_section_at_300_K_cm²": {"HSE06": 2.3e-13, "DD-r²SCAN": 4.3e-12, "HISS": 4.2e-13, "r²SCAN": 6.3e-14}, "its_range_among_the_hybrids_in_decades": 1.3, "in_HSE06": {"coupling_eV_per_u½Å": 0.29, "coupling_taken_at": "Sb_Ga(+1)", "Sommerfeld_factor_at_300_K": 14.0, "coefficient_at_300_K_cm³_per_s": 5.4e-06, "cross_section_cm²": {"150 K": 7e-14, "450 K": 3.9e-13}, "its_activation_energy_near_300_K_eV": 0.04}}, "hole_capture": {"reaction": "Sb_Ga(+1) + h⁺ → Sb_Ga(+2)", "centre": "repulsive", "energy_released_eV": {"HSE06": 2.71, "DD-r²SCAN": 3.33, "HISS": 3.45, "r²SCAN": 1.68}, "barrier_rests_on_an_extended_curve_in": "r²SCAN", "barrier_on_the_curves_eV": {"r²SCAN": 0.05}, "Marcus's_barrier_eV": {"HSE06": 0.58, "DD-r²SCAN": 0.75, "HISS": 0.71, "r²SCAN": 0.14}, "emitted_light_eV": {"HSE06": 1.39, "DD-r²SCAN": 1.81, "HISS": 1.84, "r²SCAN": 0.52}, "its_width_at_0_K_eV": {"HSE06": 0.54, "DD-r²SCAN": 0.55, "HISS": 0.57}, "doubts_on_the_cross_section": "The coupling along the line is very weak, as it is where symmetry forbids it, so other vibrations, or a band just past the edge, may carry the capture.", "direct_multiphonon_cross_section_at_300_K_cm²": {"HSE06": "under 1e-24", "DD-r²SCAN": "under 1e-24", "HISS": "under 1e-24", "r²SCAN": 2.5e-23}, "in_HSE06": {"coupling_eV_per_u½Å": 0.0004, "coupling_taken_at": "Sb_Ga(+1)", "Sommerfeld_factor_at_300_K": 0.00055}}, "agreement_between_methods": {"the_level_lies": {"in the gap's upper half": "HSE06, DD-r²SCAN, HISS and r²SCAN"}, "the_lower_barrier_on_the_curves_is": {"the electron's": "HSE06, DD-r²SCAN and HISS", "the hole's": "r²SCAN"}, "the_electron's_capture_is": {"not inverted": "HSE06, DD-r²SCAN, HISS and r²SCAN"}, "the_hole's_capture_is": {"inverted": "HSE06, DD-r²SCAN, HISS and r²SCAN"}, "range_of_λ_among_the_hybrids_as_percent_of_its_mean": 25}, "atoms_in_HSE06": {"orbital_that_takes_the_carrier": "By Löwdin's projections at x = 0.5 and one k-point, which can make like atoms differ, it has 24% on Sb1 (mostly s), 8% on O3 (mostly p), 8% on O2 (mostly p) and 6% on O4 (mostly p), and 11% on the half of the atoms that is furthest from the defect.", "bonds_and_near_distances_that_change_most_Å_from_+2_to_+1": ["O3–Sb1 1.910 → 2.020", "O2–Sb1 1.910 → 2.019", "O5–Sb1 2.046 → 2.154", "Ga1–O6 2.140 → 2.242", "O3–Ga1 1.974 → 1.877", "Ga2–O2 1.974 → 1.878"], "columns": "atom | place at x = 0, in Å from the defect's middle | move to x = 1, in Å | moments at x = 0 and 1, in μB | Bader charges likewise", "nearest_atoms": ["Sb1 | 0.00 0.00 0.00 | -0.15 -0.09 0.01 | 0.00 0.29 | 3.00 2.52", "O1 | 1.62 0.94 -0.13 | -0.11 -0.07 -0.04 | 0.00 0.03 | -1.29 -1.31", "O2 | -1.64 0.96 -0.16 | -0.11 0.15 -0.06 | 0.00 0.14 | -1.30 -1.30", "O3 | 0.01 -1.90 -0.15 | 0.08 -0.18 -0.07 | 0.00 0.14 | -1.30 -1.30", "O4 | -0.04 -0.02 1.94 | 0.00 0.00 0.09 | 0.00 0.09 | -1.31 -1.31", "O5 | 0.04 0.02 -2.05 | -0.04 -0.03 -0.09 | 0.00 0.06 | -1.32 -1.32", "Ga1 | 1.70 -2.92 0.04 | 0.03 -0.04 0.02 | 0.00 0.02 | 2.00 1.98", "Ga2 | -1.68 2.93 0.04 | -0.02 0.05 0.02 | 0.00 0.02 | 2.00 1.98", "O6 | 1.64 -2.83 -2.10 | 0.05 -0.04 -0.09 | 0.00 0.01 | -1.33 -1.33"]}, "curves_in_HSE06": {"columns": "x | Q in u½Å | the cell's energy in eV above its own minimum, of Sb_Ga(+2) | of Sb_Ga(+1). Brackets mark a point that the curve leaves out, as one charge's electrons are changing their state there or before it, and a dash one that wasn't obtained.", "points": ["-1.48 | -4.77 | 2.600 | (3.121)", "-1.09 | -3.51 | 1.401 | (1.926)", "-0.72 | -2.31 | 0.604 | (1.120)", "-0.35 | -1.14 | 0.145 | (0.624)", "0.00 | 0.00 | 0.000 | (0.370)", "0.25 | 0.80 | 0.070 | (0.257)", "0.50 | 1.61 | 0.276 | 0.144", "0.75 | 2.41 | 0.610 | 0.043", "1.00 | 3.22 | 1.063 | 0.000", "1.47 | 4.73 | 2.196 | 0.189", "1.83 | 5.88 | 3.246 | 0.607", "2.25 | 7.23 | 4.560 | 1.390", "2.71 | 8.72 | (5.926) | 2.570"]}, "host_crystal": {"primitive_cell_Å": ["6.6346 0.0248 0.0275", "-1.6479 2.8543 0.0000", "1.6985 0.9806 8.6074"], "supercell_matrix": [[-2, -3, 1], [0, 3, -1], [-1, -3, -1]], "nearest_image_Å": 13.2, "means_over_directions_in_r²SCAN": {"optical_permittivity": 4.05, "static_permittivity": 11.9, "mean_longitudinal_optical_phonon_meV": 70}, "masses_of_one_band_and_valley_in_HSE06": {"electron": {"density_of_states": 0.25, "harmonic_mean": 0.25}, "hole": {"density_of_states": 2.1, "harmonic_mean": 1.7}}}, "notes_on_the_results": {"notes_with_values_in_HSE06_unless_they_name_another_method": ["Sb_Ga(+1) is never the lowest charge (a negative U), by at least 0.10 eV: +2 and 0 are equal at 2.61 eV from the valence band's edge."]}, "run_times": ["HSE06 relaxation and search for lower electronic states in our DFT code, 3 runs (168 atoms): 25 to 30 s each on one H200.", "HSE06 in our DFT code: both charges' relaxations, the points of both curves, and the searches for lower electronic states (168 atoms): 233 s on one H200.", "HSE06 relaxation of the perfect supercell, and band edges in the primitive cell, in our DFT code (168 atoms): 20 s on one H200.", "HSE06 electron–phonon couplings with the band edges in our DFT code (168 atoms): 149 s on one H200.", "DD-r²SCAN in our DFT code: both charges' relaxations, the points of both curves, and the searches for lower electronic states (168 atoms): 299 s on one H200.", "DD-r²SCAN relaxation of the perfect supercell, and band edges in the primitive cell, in our DFT code (168 atoms): 27 s on one H200.", "HISS in our DFT code: both charges' relaxations, the points of both curves, and the searches for lower electronic states (168 atoms): 242 s on one H200.", "HISS relaxation of the perfect supercell, and band edges in the primitive cell, in our DFT code (168 atoms): 41 s on one H200.", "r²SCAN in our DFT code: both charges' relaxations, the points of both curves, and the searches for lower electronic states (168 atoms): 1,128 s on 32 vCPUs (AMD EPYC).", "r²SCAN relaxation of the perfect supercell, and band edges in the primitive cell, in our DFT code (168 atoms): 18 s on 32 vCPUs (AMD EPYC)."]}